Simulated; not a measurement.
{"formula": "LaYPd4Sn2", "space_group": "P-6m2", "property": "electron–phonon coupling and superconductivity", "method": {"name": "Harmonic phonons and their coupling to the electrons by linear response in r²SCAN, without spin–orbit coupling, and then the isotropic Eliashberg equations, with an assumed μ* of 0.13, the conventional value (arXiv:cond-mat/9604124), which we take at the phonons' root mean square energy", "program": "dft", "known_error": "In our tests on 39 superconductors it gave 0.3 to 5.5 times the measured transition temperature, and typically 1.3 times, on 20 its λ was typically 1.5 times the value inferred from experiment, and a few metals that hardly superconduct, or don't, got transitions of up to 12 K."}, "notes": ["The mesh of phonons stands for a supercell 14 Å wide. The electrons' smearing of 0.4 eV, with which the phonons were calculated, can hide a weak charge-density wave. For the sums over the Fermi surface, the phonons and their coupling were interpolated onto a much denser mesh.", "Our own script gets the gap at 0 K, which is Δ and not 2Δ, from the isotropic transition by Mitrović's fit, the coherence length from that gap, and the penetration depth from λ and the plasma energy, as means over directions for a crystal without defects."], "caution": "Some of these results are doubtful; see the notes after them.", "structure": {"cell": {"a": 4.613, "c": 9.151}, "sites": [["La", "1a", 0, 0, 0], ["Y", "1d", "1/3", "2/3", 0.5], ["Pd", "2g", 0, 0, 0.338], ["Pd", "2h", "1/3", "2/3", 0.1773], ["Sn", "2i", "2/3", "1/3", 0.2668]], "relaxed_in": "r²SCAN", "starting_structure": "a calculated one from the Open Quantum Materials Database"}, "values": {"electron_phonon_coupling_lambda": 0.44, "lambda_by_the_element_that_moves": {"La": 0.06, "Y": 0.04, "Pd": 0.19, "Sn": 0.15}, "three_lowest_branches_share_of_lambda_percent": 37, "most_strongly_coupled_share_of_the_zone_that_gives_half_of_lambda_percent": 44, "superconducting_temperature_K": 0.35, "superconducting_temperature_at_other_mu_star_K": {"0.10": 0.7, "0.16": 0.14}, "superconducting_temperature_anisotropic_K": 0.33, "superconducting_temperature_by_mcmillans_formula_K": 0.4, "superconducting_temperature_by_allen_and_dynes_formula_K": 0.4, "superconducting_gap_meV": 0.053, "london_penetration_depth_nm": 49, "coherence_length_nm": 1700, "sommerfeld_coefficient_with_phonon_enhancement_mJ_per_K2_per_mol_of_formula_units": 14, "states_of_both_spins_at_fermi_level_per_eV_per_atom": 0.5, "plasma_energy_eV": 4.8, "root_mean_square_fermi_speed_1e6_m_per_s": 0.61, "coupling_weighted_logarithmic_mean_phonon_energy_meV": 9.7, "coupling_weighted_root_mean_square_phonon_energy_meV": 12, "lambda_times_mean_square_phonon_energy_meV2": 58, "phonon_energy_below_which_half_of_lambda_lies_meV": 9.8, "highest_phonon_energy_meV": 23}, "ground_state": {"method": "r²SCAN", "program": "dft", "energy_above_hull_meV_per_atom": 19, "magnetic_order": "none"}, "notes_on_the_results": {"notes": ["The anisotropic transition temperature is from equations that let the gap vary over the Fermi surface, and follow the density of states away from the Fermi level. At a quarter of that temperature, the middle 90% of the states at the Fermi level have gaps of 0.039 to 0.059 meV, a spread of 40% of their mean. With a transition under 1 K, that spread is unsure, and isn't among the values.", "With an eighth of the points on the mesh for the Fermi surface, λ comes out within 1%, and the transition within 0.1 K. The full mesh's density of states is within 3% of the converged one. The phonons' own mesh wasn't refined. At q = (0.5, 0, 0) and q = (0.5, 0, 0.5) in the reciprocal axes of the cell that is given, where a distortion would double the primitive cell, the phonons are merely interpolated, so an instability there could be missed."]}, "run_times": {"this_property": ["r²SCAN single point, 2 runs (8 atoms): 8 s (75 k-points) and 29 s (726 k-points) on 4 vCPUs (Intel Xeon).", "r²SCAN relaxation (8 atoms, 256 k-points, 4 steps): 23 s on 4 vCPUs (Intel Xeon).", "r²SCAN DFPT electron–phonon coupling with its ground state, Boltzmann resistivity and Eliashberg equations (8 atoms, 144 k-points, 18-point q-mesh, 3,888-point fine k- and q-mesh): 8.9 min on 60 vCPUs (Intel Xeon).", "Together these used 9.0 vCPU-hours."]}}